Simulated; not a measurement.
{"formula": "BaZnSe2", "space_group": "P4_2/m", "property": "band gap", "method": {"name": "HSE06, without phonons or spin–orbit coupling, but for the values that name the coupling", "program": "dft", "known_error": "In our tests on 150 semiconductors to which it gave 1 to 4 eV, HSE06 missed the measured gap by 0.3 eV on average, and was up to about 1 eV too narrow in ionic ones."}, "caution": "The crystal's structure or ground state is in some doubt; see the notes after the results.", "structure": {"cell": {"a": 7.24, "c": 5.315}, "sites": [["Ba", "2c", 0, 0.5, 0], ["Zn", "2e", 0, 0, 0.25], ["Se", "4j", 0.2568, 0.1367, 0]], "relaxed_in": "r²SCAN+rVV10", "starting_structure": "a calculated one from the Alexandria database"}, "values": {"band_gap_eV": 2.86, "gap_type": "indirect", "valence_top_at": "M", "conduction_bottom_at": "Γ", "least_direct_gap_eV": 3.02, "least_direct_gap_at": "Γ", "band_gap_with_spin_orbit_eV": 2.85}, "ground_state": {"method": "r²SCAN+rVV10", "program": "dft", "energy_above_hull_meV_per_atom": 150, "band_gap_eV": 2.22, "magnetic_order": "none"}, "notes_on_the_results": {"notes": ["The gap with spin–orbit coupling is HSE06's, less the 0.01 eV that the coupling takes from the gap in r²SCAN on this structure.", "The remaining notes are on the crystal's structure and ground state.", "Another structure of this formula, one built by analogy with a form of BaHgSe₂, in space group Pmc2_1, lies 56 meV per atom below the crystal."]}, "run_times": {"this_property": ["HSE06 single point with band energies (8 atoms, 54 k-points, bands at 4 k-points): 21 s on 16 vCPUs (Intel Xeon).", "r²SCAN single point, 2 runs (8 atoms): 4 s (48 k-points) and 5 s (175 k-points) on 4 vCPUs (AMD EPYC).", "r²SCAN single point with band energies, 2 runs (8 atoms, 48 k-points): 5 s (bands at 6 k-points) and 7 s (bands at 48 k-points) on 4 vCPUs (AMD EPYC).", "r²SCAN+SOC single point with band energies (8 atoms, 48 k-points, with a search for the band edges over many further k-points): 13 s on 16 vCPUs (Intel Xeon).", "Together these used 10 vCPU-minutes.", "Of these, the runs added for a study of the band edges with spin–orbit coupling (methods run: r²SCAN, r²SCAN+SOC) used 4.9 vCPU-minutes.", "A calculation may also rest on runs that weren't added for it."]}}